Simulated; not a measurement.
{"formula": "CuBr", "space_group": "F-43m", "property": "the bulk modulus, at the volume where the RPA's energy is least", "method": {"name": "the RPA on the bulk modulus, starting from the crystal as relaxed in r²SCAN", "program": "VASP 6.6.1; our DFT code", "by_quantity": ["bulk modulus: RPA"], "in_general": "Exact exchange plus correlation in the random-phase approximation (RPA), on r²SCAN's orbitals, at five volumes, without vibrations. The ground state's own method gives the curve's shape. Against measurements listed by Goldzak et al. (2022) and Levämäki et al. (2014), it missed on average by 2% for seven simple insulators, 4% for ten nonmagnetic transition metals and 7% for five soft metals. r²SCAN missed by 3, 8 and 6%. VASP gives the exchange and correlation energies, or our DFT code for a soft metal, and in a check the other repeats them. Our own scripts choose the cells, combine and extrapolate the runs, and fit the curve.", "caveats": ["The error is judged from the energies' scatter and their changes with the settings, and from the error of the volume, on which a modulus depends steeply. It leaves out the RPA's own error."]}, "notes": ["VASP calculated the energy by the RPA, with exact exchange, on r²SCAN's orbitals, at 18.51, 20.46, 22.61, 24.99 and 27.62 Å³ per atom.", "The error is judged from the energies' scatter and their changes with the settings, and from the error of the volume, on which a modulus depends steeply. It leaves out the RPA's own error. The calculations went as far as 125 k-points."], "values": {"bulk_modulus_by_the_RPA_in_GPa": 44}, "structure": {"cell": {"a": 5.656}, "sites": [["Cu", "4a", 0, 0, 0], ["Br", "4c", 0.25, 0.25, 0.25]], "relaxed_in": "r²SCAN", "starting_structure": "a measured one from the Crystallography Open Database"}, "notes_on_the_results": {"notes": ["Bulk modulus by the RPA: 44 ± 5 GPa, at zero pressure and without vibrations. That is at 22.89 Å³ per atom, where its energy is least.", "From the same cells r²SCAN gives 50 GPa, at its own 22.61 Å³ per atom, and 47 at the RPA's volume.", "At those volumes the RPA's energy lies 174, 50, 0, 20 and 94 meV per atom above the lowest of them, and r²SCAN's figures are 172, 39, 0, 32 and 114.", "r²SCAN's curve is scaled and tilted to fit the RPA's energies, which scatter about it by 5.1 meV per atom. The symmetry is kept, so nothing here tests whether the crystal is stable."], "on_the_method": {"uncertainty_of_the_calculation": {"bulk modulus": "4.5 GPa"}}}, "run_times": {"this_calculation": ["Our DFT code, r²SCAN relaxation in a fixed cell, 5 runs (2 atoms, 1,024 k-points, 1 step): 3 to 6 s each on 4 vCPUs (Intel Xeon), summing to 22 s."]}}